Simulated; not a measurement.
{"formula": "In7AlAs8", "space_group": "F-43m", "property": "Bader charges", "method": {"name": "r²SCAN+rVV10, with Bader's analysis of the density", "program": "our DFT code", "known_error": "In our tests on over 100 crystals, our DFT code's and VASP's mean charges of an element differed by 0.01 e in the median, and by about 0.3 e at most, in perchlorates, where our DFT code's match a calculation with all the electrons."}, "notes": ["Sites are numbered by element in the order of the structure's list, and are given only where an element's atoms differ by 0.05 e or more.", "A Bader charge is not an oxidation state: in a salt it's usually smaller, and in an alloy it also counts how the atoms share the space.", "Our own script averages the atoms' charges, and gives any maximum of the density on a bond between two like atoms of a non-metal or metalloid to those atoms."], "caution": "The crystal's structure or ground state is in some doubt; see the notes after the results.", "structure": {"cell": {"a": 12.055}, "sites": [["In", "4a", 0, 0, 0], ["In", "24g", 0.0007, 0.25, 0.25], ["Al", "4b", 0.5, 0.5, 0.5], ["As", "16e", 0.3804, 0.3804, 0.3804], ["As", "16e", 0.875, 0.875, 0.875]], "relaxed_in": "r²SCAN+rVV10", "starting_structure": "an ordered model of a disordered alloy, made by putting other elements into a structure from the Materials Project or the Crystallography Open Database and relaxing it with the learned potential PET-OMat"}, "values": {"mean_charges_e": {"In": 0.84, "Al": 2.03, "As": -0.99}, "charges_of_unlike_sites_e": {"As1": -1.13, "As2": -0.84}, "mean_basin_volumes_Å3": {"In": 23.2, "Al": 8.3, "As": 33.4}}, "ground_state": {"method": "r²SCAN+rVV10", "program": "our DFT code", "energy_above_hull_meV_per_atom": 8, "magnetic_order": "none"}, "notes_on_the_results": {"notes": ["The remaining notes are on the crystal's structure and ground state.", "In r²SCAN+rVV10, a gap as narrow as this crystal's is often half the real one, or less."]}, "run_times": {"this_property": ["Our DFT code, r²SCAN+rVV10 single point with Bader charges (16 atoms, 5×5×5 k-mesh): 25 s on 4 vCPUs (AMD EPYC)."]}}